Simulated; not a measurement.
{"formula": "TiIrIn", "space_group": "C2/m", "property": "electric field gradients and quadrupole couplings", "method": {"name": "r²SCAN", "program": "dft", "known_error": "These runs use's own PAW data, which differ from the ground state's."}, "notes": ["The gradients are for atoms at rest. Vzz is the tensor's principal value of largest size. A coupling is the size of eQVzz/h, for the isotope's tabulated quadrupole moment Q (Stone, IAEA, INDC(NDS)-0833, 2021).", "Spin–orbit coupling is left out, which can move the gradients at and beside Ir and In. In our tests it moved some heavy elements' by next to nothing, and Bi's in Bi₂Se₃ by over half."], "caution": "Some of these results are doubtful; see the notes after them.", "values": {"sites": {"Ti": {"Vzz_1e21_V_per_m2": 2.07, "asymmetry": 0.11, "isotope": "49Ti", "quadrupole_coupling_size_MHz": 12.3, "highest_NQR_line_MHz": 2.64}, "Ir": {"Vzz_1e21_V_per_m2": -30.6, "asymmetry": 0.18, "Vzz_axis": "at 74° to its shortest bond (to Ti)", "isotope": "191Ir", "quadrupole_coupling_size_MHz": 604, "highest_NQR_line_MHz": 304}, "In": {"Vzz_1e21_V_per_m2": -12.0, "asymmetry": 0.28, "isotope": "115In", "quadrupole_coupling_size_MHz": 225, "highest_NQR_line_MHz": 37.2}}}, "structure": {"cell": {"a": 5.911, "b": 5.91, "c": 6.495, "beta": 95.44}, "sites": [["Ti", "4g", 0, 0.247, 0], ["Ir", "4i", 0.2646, 0, 0.2205], ["In", "4i", 0.2281, 0, 0.6414]], "relaxed_in": "r²SCAN", "starting_structure": "a calculated one from the Alexandria database"}, "ground_state": {"method": "r²SCAN", "program": "dft", "energy_above_hull_meV_per_atom": 79, "magnetic_order": "none"}, "notes_on_the_results": {"notes": ["By Löwdin's projections in the DFT code, Ir's d orbitals hold 8.03 electrons, and dxy + dx²−y² − (dxz + dyz)/2 − dz² is −0.03, with z along the axis of Vzz. These counts move charge from anions to cations, so they compare only between sites with like neighbours, and to about 0.03 electron. A positive imbalance makes Vzz more positive, but uneven p orbitals, which aren't counted, often outweigh it.", "The gradient at Ir is less sure than the known error says.", "At Ti and In, a coarser mesh of k-points may change the gradient by up to a quarter, or by 0.04 × 10²¹ V/m² where it is small."]}, "run_times": {"this_property": ["r²SCAN single point with electric field gradients (6 atoms, 3,600 k-points): 47 s on 16 vCPUs (Intel Xeon).", "r²SCAN single point with electric field gradients on a coarser k-mesh as a check (6 atoms, 1,575 k-points): 83 s on 4 vCPUs (Intel Xeon).", "r²SCAN single point (6 atoms, 810 k-points): 36 s on 4 vCPUs (AMD EPYC).", "Together these used 20 vCPU-minutes."]}}